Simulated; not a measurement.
{"formula": "Ta2RhTe6", "space_group": "C2/m", "property": "optical response and colour of a metal", "method": {"name": "r²SCAN+rVV10", "program": "dft", "known_error": "In our tests on 21 metals, its reflectance near 633 nm missed the measured one by 4 percentage points in the median, but by 19 to 28 in copper, TiN and AuAl₂, and in an earlier test by 38 in VN."}, "notes": ["The spectrum is that of independent particles, without local fields or spin–orbit coupling. The free electrons' damping isn't calculated, but taken as 0.1 eV. The transitions between bands are smeared by 0.1 eV, and their lifetimes, which would smooth peaks and dips, are left out.", "A reflectance is a flat surface's at normal incidence, and the colour is that of its mirror reflection in daylight. They and ε are means over polarisations. The film is free-standing and has that mean ε, and the sunlight is AM1.5G. The sphere is far smaller than the wavelength, and a value for a range is a mean over photon energy. The dip is the lowest clear local minimum from 390 to 750 nm, and its place is only rough.", "Local fields would change ε most for light polarised perpendicular to its layers.", "The lowest plasmon is taken as the first energy at which ε₁ rises through zero with an ε₂ under 2, or under 5 if that zero is sharp. The strongest peak of energy loss can lie far higher. Over 8 eV ε₁ often grazes zero, so the plasmon can be many eV wide, and another zero could have counted. Its energy hasn't been tested against measurement."], "structure": {"cell": {"a": 15.014, "b": 3.613, "c": 9.091, "beta": 105}, "sites": [["Rh", "2a", 0, 0, 0], ["Ta", "4i", 0.3164, 0, 0.6227], ["Te", "4i", 0.1278, 0, 0.5684], ["Te", "4i", 0.18, 0, 0.1334], ["Te", "4i", 0.4941, 0, 0.2079]], "relaxed_in": "r²SCAN+rVV10", "starting_structure": "a calculated one from the Alexandria database"}, "values": {"unscreened_plasma_energy_of_free_electrons_eV": 2.9, "least_unscreened_plasma_energy_over_polarisations_eV": 1.77, "polarisation_of_plasmon_and_onset": "in the direction in which the crystal conducts best", "lowest_plasmon_eV": 18.62, "interband_onset_eV": null, "reflectance_percent": {"450 nm": 36, "550 nm": 38, "633 nm": 40, "650 nm": 40}, "permittivity_at_633_nm": {"ε1": 4.4, "ε2": 11}, "dip_in_reflectance": {"wavelength_nm": 500, "reflectance_percent": 36}, "interband_ε2": {"0.5 eV": 51, "0.75 eV": 34, "1 eV": 22, "1.25 eV": 14, "1.5 eV": 11, "2 eV": 11, "3 eV": 9.6, "5 eV": 10}, "colour_CIELAB": {"L*": 68, "a*": 2, "b*": 2, "C*": 2}, "sunlight_absorbed_by_an_opaque_piece_percent": 54, "daylight_through_a_10_nm_film_percent": 40, "width_of_hyperbolic_range_eV": 0.0, "absorption_of_a_small_sphere_in_water_um2_per_um3": {"400 to 700 nm": 15, "700 to 1350 nm": 8.5}, "mean_interband_ε2_from_800_to_2500_nm": 24}, "ground_state": {"method": "r²SCAN+rVV10", "program": "dft", "energy_above_hull_meV_per_atom": 66, "magnetic_order": "none"}, "notes_on_the_results": {"notes": ["The free electrons' plasma energy is 2.90 eV (4.0 along b, 2.4 perpendicular to the ab plane and 1.8 along a). The plasmon is given for light polarised in the direction in which the crystal conducts best. That polarisation's ε₁ first rises through zero at 1.91 eV, but with an ε₂ of 12 that is too damped to count as a plasmon. The lowest zero that is sharp, or has little loss, is the plasmon at 18.62 eV.", "Up to 8 eV, the mean ε₂ of the transitions between bands has a local peak of 11 at 4.6 eV. For light polarised in the direction in which the crystal conducts best, the ε₂ of the transitions between bands is already over 1 at 0.3 eV, the lowest energy that is looked at, so no onset is given. A clear window, in which it stays under 1 just above the plasmon, is looked for only where the plasmon lies under 5 eV.", "At 633 nm, by axis, ε is 0.28 + 12i along b, 6.0 + 12i at 25° from a and 6.8 + 9.7i at 10° from c. Depending on the polarisation, the reflectance runs from 32 to 44%, a contrast of 12 points.", "The absorption of a small sphere of it in water has no strong, clear peak between 0.5 and 5 eV, but rises to 50 μm² per μm³ by 5 eV. The sphere's plasmon needs ε₁ near −3.5 and a small ε₂.", "From 0.3 eV, the lowest energy that is looked at, to 1.91 eV, ε₁ is negative for one polarisation and positive for another, and that is the widest of several such stretches. But to count as hyperbolic it has to be larger in size than ε₂ in both, and no such range is 0.05 eV wide. Within that stretch it comes nearest at 1.44 eV, where ε is −6.5 + 16i along b and 2.9 + 7.1i at 21° from a."]}, "run_times": {"this_property": ["r²SCAN+rVV10 single point with independent-particle optics (9 atoms, 288 k-points, 144-point k-mesh for the optics, 152 bands, k·p interpolation between the k-points): 54 s on 16 vCPUs (AMD EPYC)."]}}